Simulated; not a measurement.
{"formula": "GaIrS", "space_group": "Pmn2_1", "property": "piezoelectric response", "method": {"name": "r²SCAN, from the Berry phases and stresses of strained cells, the Born charges and the vibrations at Γ, at 0 K", "program": "dft", "known_error": "In our tests of r²SCAN on three crystals like wurtzite, d₃₃ was 2 to 20% from the measured one, and a soft crystal's coefficients, or those whose electrons' and atoms' parts largely cancel, can be much further off."}, "notes": ["The coefficients are the independent ones of one domain, in Voigt's notation, with x along a and y in the plane of a and b. e is for a held strain, and d for a free crystal. Both change sign in the inverted crystal.", "The values leave out spin–orbit coupling.", "The remaining notes are on the crystal's structure and ground state.", "With spin–orbit coupling a gap in r²SCAN is usually too narrow, so it needn't be nearer the real one than the gap without."], "values": {"largest_longitudinal_e_C_per_m2": 0.43, "largest_longitudinal_d_pC_per_N": 1.4, "largest_shear_d_pC_per_N": 2.5, "size_of_hydrostatic_d_pC_per_N": 1.9, "largest_longitudinal_g_mV_m_per_N": 6.7, "largest_thickness_coupling_k2_percent": 0.3, "largest_shear_thickness_coupling_k2_percent": 0.3, "largest_clamped_film_e31f_C_per_m2": 0.28, "largest_harvesting_figure_GPa": 0.36, "e_C_per_m2": {"e15": -0.15, "e24": 0.24, "e31": 0.13, "e32": 0.35, "e33": 0.38}, "d_pC_per_N": {"d15": -2.5, "d24": 2.0, "d31": 0.0, "d32": 0.9, "d33": 1.0}, "elastic_constants_GPa": {"C11": 253, "C12": 92.1, "C13": 45.6, "C22": 272, "C23": 105, "C33": 286, "C44": 119, "C55": 59.8, "C66": 95.8}}, "structure": {"cell": {"a": 2.924, "b": 5.437, "c": 6.151}, "sites": [["Ga", "2a", 0, 0.0778, 0], ["Ir", "2a", 0, 0.2789, 0.3561], ["S", "2a", 0, 0.4225, 0.7376]], "relaxed_in": "r²SCAN", "starting_structure": "a calculated one from the Alexandria database"}, "ground_state": {"method": "r²SCAN", "program": "dft", "energy_above_hull_meV_per_atom": 64, "magnetic_order": "none"}, "notes_on_the_results": {"notes": ["The longitudinal e is largest in size along (x, y, z) = (0.00, 0.62, 0.79), at +0.43 C/m². Of that, −0.07 comes from the electrons with the atoms held, and +0.50 from the atoms' shifts, to which the vibration at 166 cm⁻¹ (53% Ga and 46% Ir, by kinetic energy) gives +0.30.", "A plate's most nearly longitudinal thickness vibration has a coupling k² of up to 0.3%, with the plate's normal along (x, y, z) = (0.00, 0.63, 0.77). Along it, the static permittivity with the cell held is 23.7, and the stiffness against stretching is 311 GPa. A shear thickness vibration's k² is up to 0.3%, with the normal along b. Its motion is along (x, y, z) = (0.00, 0.00, 1.00), with an e of 0.24 C/m² in size and a stiffness at zero field of 119 GPa. The static permittivity along that normal is 21.8.", "In a film that its substrate holds in the plane, the transverse coefficient e₃₁,f, which is the charge on its faces for a stretch in the plane, is up to 0.28 C/m² in size, with the film's normal along (x, y, z) = (0.87, 0.15, 0.47). With that normal, e₃₁,f is +0.28 C/m² for a stretch along (x, y, z) = (−0.49, 0.26, 0.83), against +0.15 for one across that. Of the +0.28, +0.02 comes from the electrons with the atoms held, and +0.26 from the atoms' shifts, to which the vibration at 112 cm⁻¹ (76% Ga and 22% Ir, by kinetic energy) gives +0.33. The harvesting figure e₃₁,f²/ε is up to 0.36 GPa, with the normal along (x, y, z) = (0.87, 0.18, 0.46), where the film's relative permittivity is 25.0.", "In size, the largest longitudinal d is 1.4 pC/N, along (x, y, z) = (0.00, 0.70, 0.71). The largest voltage coefficient g of a plate with electrodes on its faces, which is d over the free crystal's permittivity, both along its normal, is 6.7 mV m/N, along (x, y, z) = (0.00, 0.73, 0.68). The largest shear coefficient of any cut is 2.5 pC/N in size, with the field along a, and the shear in a plane that contains the field. The hydrostatic coefficient, which is the polarisation that an equal pressure on all sides gives, is 1.9 pC/N in size. For a field along the polar axis, in whichever sense gives the larger result, the least of the three principal strain coefficients is 0.0 pC/N. That is no further from zero than its error of 0.8 pC/N, so its sign isn't settled.", "The remaining notes are on the crystal's structure and ground state.", "At its size, the gap in r²SCAN is typically 20 to 40% too narrow, by our tests, and can be under half the real one."]}, "run_times": {"this_property": ["r²SCAN DFPT Γ-point phonons, permittivity and Born charges with their ground state (6 atoms, 240 k-points, further k-points of its own for the field's response): 36 s on 16 vCPUs (Intel Xeon).", "r²SCAN single point with Berry-phase polarisation, 7 runs (6 atoms, 396 k-points): 9 to 30 s each on 4 vCPUs, summing to 2.5 min.", "Together these used 20 vCPU-minutes."]}}